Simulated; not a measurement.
{"formula": "Sr2Si", "space_group": "Pnma", "property": "dielectric response", "method": {"name": "r²SCAN perturbation theory, at 0 K", "program": "dft", "known_error": "In our tests against measurements, in r²SCAN, electronic permittivities of main-group and closed-shell compounds were typically 4% too high (65 crystals), and static ones from 20 to 40 were 16% off (20, mostly measured at room temperature)."}, "notes": ["In our tests on crystals that have gaps under 1.5 eV and no Pb or Bi, the electronic permittivity was up to 40% off.", "The indices and the reflectance, at normal incidence, hold well below the gap and above the vibrations, and the polarisability is by Clausius and Mossotti's relation. A single permittivity is a mean over directions, and the single index and the reflectance follow from the mean electronic permittivity. The principal indices are listed lowest first, and the birefringence is their spread.", "Tensors have x along a and y in the plane of a and b, and a Born tensor is that of the atom at its site's listed position, with a row for each direction of the field. An element's sites are numbered in the structure's order.", "The listed frequencies are harmonic, at Γ and transverse, with each degenerate set given once. Stability away from Γ wasn't calculated."], "caution": "Some of these results are doubtful; see the notes after them.", "values": {"static_permittivity": 25.0, "electronic_permittivity": 12.4, "ionic_permittivity": 12.6, "refractive_index": 3.52, "principal_refractive_indices": [3.481, 3.509, 3.584], "birefringence": 0.103, "reflectance_below_the_gap": 0.311, "electronic_polarisability_Å3_per_formula_unit": 18.9, "static_permittivity_tensor": [[26.4, 0, 0], [0, 26.4, 0], [0, 0, 22.2]], "electronic_permittivity_tensor": [[12.8, 0, 0], [0, 12.3, 0], [0, 0, 12.1]], "born_charges_e": [{"site": "Sr1", "mean": 2.2, "tensor": [[2.06, 0, 0], [0, 2.42, 0], [0, 0, 2.13]]}, {"site": "Sr2", "mean": 1.67, "tensor": [[1.82, 0, -0.16], [0, 1.53, 0], [-0.07, 0, 1.64]]}, {"site": "Si", "mean": -3.87, "tensor": [[-3.88, 0, 0.09], [0, -3.95, 0], [-0.14, 0, -3.78]]}], "infrared_active_frequencies_cm-1": [61, 64, 99, 101, 117, 130, 136, 166, 175, 183, 205, 235], "permittivity_that_each_adds": [0.65, 0.64, 0.5, 2.21, 0.47, 0.02, 0.0, 3.35, 0.5, 2.48, 1.72, 0.03], "other_optical_frequencies_cm-1": [61, 67, 67, 77, 79, 84, 90, 98, 105, 105, 111, 127, 130, 139, 179, 187, 190, 191, 204, 213, 234], "highest_polar_longitudinal_frequency_cm-1": 252}, "structure": {"cell": {"a": 8.132, "b": 5.142, "c": 9.58}, "sites": [["Sr", "4c", 0.0187, 0.25, 0.1739], ["Sr", "4c", 0.1506, 0.25, 0.5785], ["Si", "4c", 0.2532, 0.25, 0.8985]], "relaxed_in": "r²SCAN", "starting_structure": "a measured one from the Crystallography Open Database"}, "ground_state": {"method": "r²SCAN", "program": "dft", "energy_above_hull_meV_per_atom": 0, "magnetic_order": "none"}, "notes_on_the_results": {"notes": ["The k-mesh may be coarse for the vibrations. It wasn't refined further, since a small error in their forces would change the static permittivity by under 4%.", "The least direct gap is only 0.62 eV in r²SCAN, whose gaps are usually too narrow, so the electronic permittivity and the figures that follow from it may be too large. In our tests r²SCAN's ε∞ was 7% above measurement in GaAs, but 29% in Cu₂O, whose band edge has d states.", "Of the 12.6 that the ions add to the mean permittivity, 3.35 comes from the vibration at 166 cm⁻¹ (kinetic energy 80% Si and 20% Sr), 2.48 from that at 183 cm⁻¹ (73% Si and 27% Sr) and 2.21 from that at 101 cm⁻¹ (87% Sr and 13% Si). The lowest vibration that adds 0.1 or more is at 61 cm⁻¹ (94% Sr), and adds 0.65. The polar vibrations' mean frequency, weighted by what each adds and taken over inverse squares, is 119 cm⁻¹.", "The lowest optical vibration's kinetic energy is 89% Sr and 11% Si, and the highest one's 96% Si.", "The structure's symmetry forbids piezoelectricity.", "The remaining notes are on the crystal's structure and ground state.", "At its size, the gap in r²SCAN is typically 20 to 40% too narrow, by our tests, and can be under half the real one."]}, "run_times": {"this_property": ["r²SCAN DFPT Γ-point phonons, permittivity and Born charges with their ground state (12 atoms, 108 k-points, 108-point k-mesh for the density and further k-points of its own for the field's response): 5.6 min on 4 vCPUs (Intel Xeon 6975P-C)."]}}